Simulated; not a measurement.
{"formula": "InAlAs2", "space_group": "P-4m2", "property": "electric field gradients and quadrupole couplings", "method": {"name": "r²SCAN+rVV10", "program": "dft", "known_error": "In our tests on 74 crystals, 83 quadrupole couplings of various elements lay typically 10% from the measured ones, and within 25% four times in five, though small ones can be far off."}, "notes": ["The gradients are for atoms at rest. Vzz is the tensor's principal value of largest size. A coupling is the size of eQVzz/h, for the isotope's tabulated quadrupole moment Q (Stone, IAEA, INDC(NDS)-0833, 2021).", "Spin–orbit coupling is left out, which can move the gradients at and beside In. In our tests it moved some heavy elements' by next to nothing, and Bi's in Bi₂Se₃ by over half.", "The remaining notes are on the crystal's structure and ground state.", "The gap in r²SCAN+rVV10 is typically 20 to 30% too narrow, by our tests."], "caution": "The crystal's structure or ground state is in some doubt; see the notes after the results.", "structure": {"cell": {"a": 4.144, "c": 5.875}, "sites": [["In", "1a", 0, 0, 0], ["Al", "1c", 0.5, 0.5, 0.5], ["As", "2g", 0, 0.5, 0.2714]], "relaxed_in": "r²SCAN+rVV10", "starting_structure": "a calculated one, made by putting other elements into a structure from the Materials Project or the Crystallography Open Database and relaxing it with the learned potential PET-OMat"}, "values": {"sites": {"In": {"Vzz_1e21_V_per_m2": -2.79, "asymmetry": 0.0, "isotope": "115In", "quadrupole_coupling_size_MHz": 52.0, "highest_NQR_line_MHz": 8.67}, "Al": {"Vzz_1e21_V_per_m2": 0.66, "asymmetry": 0.0, "isotope": "27Al", "quadrupole_coupling_size_MHz": 2.32, "highest_NQR_line_MHz": 0.697}, "As": {"Vzz_1e21_V_per_m2": -2.55, "asymmetry": 0.5, "Vzz_axis": "at right angles to c", "isotope": "75As", "quadrupole_coupling_size_MHz": 19.2, "highest_NQR_line_MHz": 9.97}}}, "ground_state": {"method": "r²SCAN+rVV10", "program": "dft", "energy_above_hull_meV_per_atom": 12, "magnetic_order": "none"}, "notes_on_the_results": {"notes": ["By Löwdin's projections, As's p orbital along the axis of Vzz holds 1.29 electrons, and the two across it 1.27 each on average. These counts move charge from anions to cations, so they compare only between sites with like neighbours, and to about 0.03 electron. In our tests an imbalance of under 0.2 electron followed the gradient poorly.", "The remaining notes are on the crystal's structure and ground state.", "Another structure of this formula, one from Alexandria in space group I-42d, lies 12 meV per atom below the crystal."]}, "run_times": {"this_property": ["r²SCAN+rVV10 single point with electric field gradients (4 atoms, 392 k-points): 7 s on 4 vCPUs (AMD EPYC).", "r²SCAN+rVV10 single point (4 atoms, 392 k-points): 7 s on 4 vCPUs (AMD EPYC).", "Together these used 56 vCPU-seconds."]}}